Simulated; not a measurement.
{"formula": "CaCoGa", "space_group": "P4/nmm", "property": "magnetic moments under pressure", "method": {"name": "r²SCAN, from cells of slightly less and more volume with the shape and atoms relaxed, at 0 K", "program": "dft", "known_error": "In our tests of r²SCAN on three strongly magnetic metals, the net moment's fall with pressure was within 12% of the measured one in two of them, but three times too small in YFe₂, and in 29 crystals whose d ln m/d ln V was 1 or more, another meta-GGA found no magnetic order in half, and typically differed by a factor of two in the rest."}, "notes": ["The remaining notes are on the crystal's structure and ground state.", "r²SCAN puts the magnetic metals Cr, Fe and Co too low in energy beside many of their compounds, so one that has been made can seem unstable, most of all where that element is among its competing phases.", "r²SCAN can give a metal moments that are too large, or that the real one lacks, and can choose the wrong order."], "values": {"log_moment_slope_with_log_volume": 0.99, "hydrostatic_bulk_modulus_GPa": 51.9}, "structure": {"origin_choice": 2, "cell": {"a": 4.295, "c": 6.547}, "sites": [["Ca", "2c", 0.25, 0.25, 0.3182], ["Co", "2a", 0.75, 0.25, 0], ["Ga", "2c", 0.25, 0.25, 0.8243]], "relaxed_in": "r²SCAN", "starting_structure": "a calculated one from the Alexandria database"}, "ground_state": {"method": "r²SCAN", "program": "dft", "energy_above_hull_meV_per_atom": 75, "magnetic_order": "antiferromagnetic"}, "notes_on_the_results": {"notes": ["With 2% less and more volume (steps of 0.02 in ln V), and the shape and atoms relaxed, in the same magnetic order, the pressure changes by +1.09 and −0.99 GPa, which is a bulk modulus of 51.9 GPa. Each 1% of volume changes a by 0.29% and c by 0.43%.", "The integral of the spin density's size, which is 0.58 μB per atom, changes by −2.07% when squeezed and by +1.88% when stretched, so d ln m/d ln V is 0.99."]}, "run_times": {"this_property": ["r²SCAN relaxation in a fixed cell, 7 runs (12 atoms, 384 k-points, spin-polarised): from 23 s (1 step) to 38 s (4 steps) on 16 vCPUs (AMD EPYC), summing to 3.2 min."]}}